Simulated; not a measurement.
{"formula": "SrV(AsO4)2", "space_group": "C2/m", "property": "infrared spectrum", "method": {"name": "r²SCAN+U (U = 1 eV on V), from the harmonic vibrations at Γ and the Born charges, with those charges from Berry phases, and with the electronic permittivity in HSE06", "program": "dft", "known_error": "In our tests of r²SCAN on 200 measured infrared and Raman lines of 41 crystals, half of the frequencies were within 1.6% and nine in ten within 7%, soft ones worst, but no intensity was compared with a measurement; none of those tests was on a magnet."}, "notes": ["In our tests HSE06's electronic permittivity was 5% below the measured one in MnO, and 7 to 25% below PBEsol+U's in four oxides.", "By symmetry, the optical modes are 9Ag + 6Bg, seen in Raman spectra alone; and 7Au + 11Bu, seen in infrared spectra alone.", "Only a few kinds of bond are examined in naming a mode's motion, so it may also stretch others.", "The magnetic order has less symmetry than the atoms, and the modes are averaged over its domains, so any splitting that it causes is left out.", "The lines are at their harmonic, transverse frequencies, and a negative one is imaginary. Stability away from Γ wasn't calculated. Intensities are areas, averaged over directions and for a mole of the formula as it's written. A relative one has the largest as 100, and is null where symmetry forbids the line. Brackets give the direction of the field that is absorbed. Only the main shares of the kinetic energy are given.", "The remaining notes are on the crystal's structure and ground state.", "r²SCAN+U can choose the wrong magnetic order, or give one to a crystal that really has none.", "A U can give moments to a compound with one d electron that really has none, as it does the metal SrVO₃, and VO₂, whose ions really pair."], "caution": "Some of these results are doubtful; see the notes after them.", "values": {"infrared_active_lines": 18, "strongest_line_cm-1": 752, "its_intensity_km_per_mol": 2384, "total_intensity_km_per_mol": 11537, "highest_polar_longitudinal_frequency_cm-1": 947, "lines": [{"frequency_cm-1": -23, "symmetry": "Au (∥ b)", "relative_intensity": 7, "raman_active": false, "kinetic_energy": "Sr 54%, O 41%"}, {"frequency_cm-1": 101, "symmetry": "Bu (⊥ b)", "relative_intensity": 0, "raman_active": false, "kinetic_energy": "Sr 76%"}, {"frequency_cm-1": 123, "symmetry": "Ag", "relative_intensity": null, "raman_active": true, "kinetic_energy": "As 55%, O 45%"}, {"frequency_cm-1": 128, "symmetry": "Bg", "relative_intensity": null, "raman_active": true, "kinetic_energy": "O 94%"}, {"frequency_cm-1": 147, "symmetry": "Au (∥ b)", "relative_intensity": 2, "raman_active": false, "kinetic_energy": "O 60%, Sr 23%"}, {"frequency_cm-1": 153, "symmetry": "Bu (⊥ b)", "relative_intensity": 8, "raman_active": false, "kinetic_energy": "Sr 63%, O 21%"}, {"frequency_cm-1": 168, "symmetry": "Bg", "relative_intensity": null, "raman_active": true, "kinetic_energy": "O 51%, As 49%"}, {"frequency_cm-1": 194, "symmetry": "Ag", "relative_intensity": null, "raman_active": true, "kinetic_energy": "As 58%, O 42%"}, {"frequency_cm-1": 216, "symmetry": "Bu (⊥ b)", "relative_intensity": 6, "raman_active": false, "kinetic_energy": "O 70%, Sr 15%"}, {"frequency_cm-1": 231, "symmetry": "Au (∥ b)", "relative_intensity": 0, "raman_active": false, "kinetic_energy": "O 100%"}, {"frequency_cm-1": 260, "symmetry": "Bg", "relative_intensity": null, "raman_active": true, "kinetic_energy": "O 98%"}, {"frequency_cm-1": 263, "symmetry": "Bu (⊥ b)", "relative_intensity": 50, "raman_active": false, "kinetic_energy": "V 60%, O 25%"}, {"frequency_cm-1": 276, "symmetry": "Au (∥ b)", "relative_intensity": 63, "raman_active": false, "kinetic_energy": "O 67%, V 27%"}, {"frequency_cm-1": 304, "symmetry": "Ag", "relative_intensity": null, "raman_active": true, "kinetic_energy": "O 80%, As 20%"}, {"frequency_cm-1": 334, "symmetry": "Bu (⊥ b)", "relative_intensity": 13, "raman_active": false, "kinetic_energy": "O 62%, As 27%"}, {"frequency_cm-1": 342, "symmetry": "Bu (⊥ b)", "relative_intensity": 7, "raman_active": false, "kinetic_energy": "O 87%"}, {"frequency_cm-1": 366, "symmetry": "Au (∥ b)", "relative_intensity": 0, "raman_active": false, "kinetic_energy": "O 48%, V 32%, As 20%"}, {"frequency_cm-1": 367, "symmetry": "Ag", "relative_intensity": null, "raman_active": true, "kinetic_energy": "O 82%, As 18%"}, {"frequency_cm-1": 391, "symmetry": "Bg", "relative_intensity": null, "raman_active": true, "kinetic_energy": "O 79%, As 21%"}, {"frequency_cm-1": 404, "symmetry": "Ag", "relative_intensity": null, "raman_active": true, "kinetic_energy": "O 93%"}, {"frequency_cm-1": 426, "symmetry": "Bg", "relative_intensity": null, "raman_active": true, "kinetic_energy": "O 91%"}, {"frequency_cm-1": 450, "symmetry": "Au (∥ b)", "relative_intensity": 2, "raman_active": false, "kinetic_energy": "O 71%, As 15%"}, {"frequency_cm-1": 468, "symmetry": "Bu (⊥ b)", "relative_intensity": 40, "raman_active": false, "kinetic_energy": "V 56%, O 41%"}, {"frequency_cm-1": 523, "symmetry": "Ag", "relative_intensity": null, "raman_active": true, "kinetic_energy": "O 89%"}, {"frequency_cm-1": 533, "symmetry": "Bu (⊥ b)", "relative_intensity": 33, "raman_active": false, "kinetic_energy": "O 61%, V 21%, As 18%"}, {"frequency_cm-1": 751, "symmetry": "Au (∥ b)", "relative_intensity": 92, "raman_active": false, "kinetic_energy": "O 84%, As 16%", "motion": "stretches As–O"}, {"frequency_cm-1": 752, "symmetry": "Bu (⊥ b)", "relative_intensity": 100, "raman_active": false, "kinetic_energy": "O 88%", "motion": "stretches As–O"}, {"frequency_cm-1": 753, "symmetry": "Ag", "relative_intensity": null, "raman_active": true, "kinetic_energy": "O 88%", "motion": "stretches As–O"}, {"frequency_cm-1": 782, "symmetry": "Bg", "relative_intensity": null, "raman_active": true, "kinetic_energy": "O 86%", "motion": "stretches As–O"}, {"frequency_cm-1": 833, "symmetry": "Bu (⊥ b)", "relative_intensity": 46, "raman_active": false, "kinetic_energy": "O 88%", "motion": "stretches As–O"}, {"frequency_cm-1": 890, "symmetry": "Bu (⊥ b)", "relative_intensity": 14, "raman_active": false, "kinetic_energy": "O 89%", "motion": "stretches As–O"}, {"frequency_cm-1": 890, "symmetry": "Ag", "relative_intensity": null, "raman_active": true, "kinetic_energy": "O 99%", "motion": "stretches As–O"}, {"frequency_cm-1": 926, "symmetry": "Ag", "relative_intensity": null, "raman_active": true, "kinetic_energy": "O 80%, As 20%", "motion": "stretches As–O"}]}, "structure": {"cell": {"a": 8.063, "b": 5.452, "c": 7.413, "beta": 94.12}, "sites": [["Sr", "2a", 0, 0, 0], ["V", "2c", 0, 0, 0.5], ["As", "4i", 0.3719, 0, 0.713], ["O", "4i", 0.2291, 0, 0.5327], ["O", "4i", 0.3031, 0, 0.9177], ["O", "8j", -0.0104, 0.2435, 0.6944]], "relaxed_in": "r²SCAN+U (U = 1 eV on V)", "starting_structure": "a calculated one from the Open Quantum Materials Database"}, "ground_state": {"method": "r²SCAN+U", "program": "dft", "energy_above_hull_meV_per_atom": 30, "magnetic_order": "antiferromagnetic"}, "notes_on_the_results": {"notes": ["The second strongest line, at 751 cm⁻¹, is 92% as strong as the strongest, so a small error could make them change places.", "The Born charges, as means over directions and each element's atoms, are 2.65 for Sr, 5.39 for V, 4.11 for As and −2.03 for O. A line's dipole needn't follow from the mean Born charges, since their principal values run from 2.27 to 3.32 for Sr, from 3.99 to 6.82 for V and from −4.62 to −1.00 for O.", "The lowest vibration at Γ, at 23i cm⁻¹, is too near zero to tell whether the crystal would distort."]}, "run_times": {"this_property": ["r²SCAN+U finite-difference Γ-point phonons with their ground state (24 atoms, 54 k-points, spin-polarised): 57 min on 16 vCPUs (AMD EPYC).", "r²SCAN+U single point with Berry-phase polarisation, 37 runs (24 atoms, 96 k-points, spin-polarised): 14 to 58 s each on 16 vCPUs, summing to 27 min.", "HSE06 single point (24 atoms, 16 k-points, spin-polarised): 5.3 min on 16 vCPUs (AMD EPYC).", "HSE06 DFPT permittivity and Born charges with their ground state (24 atoms, 16 k-points, further k-points of its own for the field's response, spin-polarised): 6.2 min on 32 vCPUs (AMD EPYC).", "Together these used 27 vCPU-hours."]}}